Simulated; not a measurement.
{"formula": "FeOCl", "space_group": "Pmmn", "property": "how the gap and the moments change with volume and pressure", "method": {"name": "a calculation under pressure, starting from the crystal as relaxed in optB88-vdW", "program": "VASP 6.6.1", "run_in": "optB88-vdW", "as_run": ["VASP calculated the response to pressure, in optB88-vdW."], "in_general": "The crystal is held at 2% less and more volume, or 1% if its gap is narrow, with its shape and atoms relaxed, in the ground state's own method and magnetic order. The gap is that method's own, and not a hybrid's. No slope counts where the two sides differ widely, as when another band edge or spin state takes over. Our DFT code or VASP gives each cell's forces, stress, moments and levels. Our DFT code relaxes the atoms, and our own scripts do so for VASP, whose stress they correct for its cutoff. They also choose the cells and take differences."}, "structure": {"origin_choice": 2, "cell": {"a": 3.372, "b": 3.666, "c": 7.852}, "sites": [["Fe", "2a", 0.25, 0.25, 0.1214], ["O", "2b", 0.25, 0.75, 0.052], ["Cl", "2b", 0.25, 0.75, 0.6679]], "relaxed_in": "optB88-vdW", "starting_structure": "a measured one from the Crystallography Open Database"}, "values": {"gap's_slope_with_the_logarithm_of_the_volume_in_eV": 0.96, "gap's_slope_with_pressure_in_meV_per_GPa": -31.7, "least_direct_gap's_slope_with_the_logarithm_of_the_volume_in_eV": 0.64, "growth_of_the_moments_for_1%_more_volume_in_%": 0.15, "bulk_modulus_under_hydrostatic_pressure_in_GPa": 30}, "notes_on_the_results": {"notes": ["VASP calculated the response to pressure, in optB88-vdW.", "Under pressure: with 1% less and more volume (steps of 0.01 in ln V), and the shape and atoms relaxed, in the same magnetic order, the pressure changes by +0.31 and −0.30 GPa, which is a bulk modulus of 30.5 GPa. Each 1% of volume changes a by 0.09%, b by 0.09% and c by 0.82%.", "The optB88-vdW gap changes by −10 meV when squeezed and by +9 meV when stretched, so dE/d ln V is 0.96 eV and dE/dP is −31.7 meV per GPa.", "The least direct gap changes by −7 meV when squeezed and by +6 meV when stretched, so its dE/d ln V is 0.64 eV and its dE/dP is −21.0 meV per GPa.", "The integral of the spin density's size, which is 1.30 μB per atom, changes by −0.16% when squeezed and by +0.15% when stretched, so d ln m/d ln V is 0.15."]}, "run_times": {"this_calculation": ["The learned potential PET-OMat, finite-difference Hessian to precondition DFT's relaxation, 7 runs (12 atoms): 8 to 9 s each on 4 vCPUs (AMD EPYC), summing to 57 s.", "VASP, optB88-vdW relaxation in a fixed cell, 7 runs (12 atoms, 224 k-points, spin-polarised): from 10 min (2 steps) to 22 min (3 steps) on 16 vCPUs, summing to 97 min.", "VASP, optB88-vdW single point with band energies, 3 runs (12 atoms, 224 k-points, spin-polarised): from 19 min (bands at 213 k-points) to 21 min (bands at 231 k-points) on 16 vCPUs (Intel Xeon), summing to 60 min.", "Together these used 42 vCPU-hours."]}}